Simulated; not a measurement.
{"formula": "Sr2ZrO4", "space_group": "Pbam", "property": "point defect", "of": {"defect": "La on Sr's site"}, "method": {"name": "HSE06 supercell at one k-point, with the atoms held where r²SCAN left them after a search in PBEsol, and corrected for its size", "program": "VASP 6.6.1, with our DFT code for the band gap and the permittivities, and pydefect 0.10.1 for the correction"}, "notes": ["Charges from +1 to −1 were calculated, in a supercell of 84 atoms whose images lie 11.8 Å apart. There, at one mean-value k-point, away from Γ, VASP relaxed ten defect structures with PBEsol, and then, with r²SCAN, the best at each charge that the defect held. A relaxation stops, often at its first step in the second functional, once it is predicted to gain under 4 meV more in the first or 8 meV in the second, and that gain is counted. One that runs out of steps may have up to 50 meV left. The size correction (after Kumagai and Oba) uses a static permittivity of 12 to 50 by axis.", "Only the nearest neighbours are listed, so longer bonds may be left out.", "The remaining notes are on the crystal's structure and ground state.", "The gap in r²SCAN is typically 20 to 30% too narrow, by our tests."], "caution": "Some of these results are doubtful; see the notes after them.", "structure": {"cell": {"a": 6.052, "b": 10.252, "c": 3.381}, "sites": [["Sr", "4g", 0.0669, 0.3204, 0], ["Zr", "2b", 0, 0, 0.5], ["O", "4g", 0.2146, 0.0458, 0], ["O", "4h", 0.1322, 0.8139, 0.5]], "relaxed_in": "r²SCAN", "starting_structure": "a calculated one from the Open Quantum Materials Database"}, "values": {"host_band_gap_eV": 5.11, "stable_charges": [1, 0], "further_charges_may_be_stable": true, "transition_levels": [{"charges": "+1/0", "above_valence_band_eV": null, "below_conduction_band_eV": null}]}, "ground_state": {"method": "r²SCAN", "program": "our DFT code", "energy_above_hull_meV_per_atom": 30, "magnetic_order": "none"}, "notes_on_the_results": {"notes": ["VASP then ran HSE06 on two of the defect's structures and on the perfect cell, with the atoms held. Those are the states that were stable in r²SCAN or might become so, with any other spin that lay lowest in PBEsol but that neither of the two could hold, and the hybrid hasn't tested any other charge. The valence-band top is the perfect cell's highest level, moved by r²SCAN's step from its k-point to the true top, and the gap of 5.1 eV is HSE06's by our DFT code.", "As the Fermi level rises through the gap, the defect's charge goes from +1 to 0. (+1/0) isn't settled: at a charge of 0, the study in r²SCAN, with self-interaction taken out, traps its electron, and the hybrid binds it less than that study does, and by under 0.6 eV if at all, on a structure from that study. It isn't known whether the defect can turn negative.", "Counting from the valence-band top, the study from r²SCAN's energies, in the same gap, has (+1/0) at 4.60 eV. That study's energy at a charge of 0 isn't plain r²SCAN's, whose self-interaction tends to spread a carrier. The trapped electron's energy is taken from its orbital, as calculated in the same structure without that carrier.", "At a charge of +1, it has 7 O at 2.40 to 2.88 Å, where Sr had 7 O at 2.49 to 2.95 Å.", "With self-interaction taken out, the study in r²SCAN traps an electron 0.51 eV from the conduction-band bottom, at a charge of 0. Methods can differ by half an eV or more on such a carrier, even on one structure.", "Where La has a partly filled d or f shell, its levels are less sure, since its structures and spins come from semilocal functionals, and a hybrid too can misplace such a shell. At a charge of −1 the extra electrons spread widely from each of the search's usual starting structures that settled in PBEsol, whose conduction band lies too low. So four distorted starting structures were relaxed again at a k-point where that band lies 0.49 eV higher. None gave a settled structure with those electrons localised in the gap. A DX centre isn't ruled out.", "These further numbers aren't settled. A state at a charge of 0 isn't counted, since a carrier is bound less than in r²SCAN with its self-interaction taken out. If it is counted, then by HSE06's own states, at +1 and 0, (+1/0) lies 0.11 eV below the conduction-band bottom.", "No starting structure put a second electron into the first one's distortion, so a state with two may lie lower than any here, which would deepen its level or add one.", "HSE06 often makes so wide a gap too narrow, by a few tenths of an eV or, in the widest, by over 2 eV, so levels may lie further from one edge or both than is given, and one just inside the true gap may be missed.", "The remaining notes are on the crystal's structure and ground state.", "Another structure of this formula, one built by analogy in space group P4_2/ncm, lies 15 meV per atom below the crystal."], "on_the_method": {"known_error": "Twenty donors' levels were 0.13 eV from measured ones on average, but the eight deeper than 0.1 eV were 0.3 off and the worst 1.2."}}, "run_times": {"this_property": ["Our DFT code, r²SCAN single point (14 atoms, 48 k-points): 11 s on 4 vCPUs (AMD EPYC).", "Our DFT code, HSE06 single point with band energies (14 atoms, 30 k-points, bands at 3 k-points): 43 s on 16 vCPUs (AMD EPYC).", "Our DFT code, r²SCAN single point with band energies (14 atoms, 135 k-points, bands at 4 k-points): 17 s on 4 vCPUs (AMD EPYC).", "Our DFT code, r²SCAN DFPT Γ-point phonons, permittivity and Born charges with their ground state (14 atoms, 48 k-points, further k-points of its own for the field's response): 21 s on 16 vCPUs (AMD EPYC).", "pydefect, finite-size charge corrections, 15 runs: 2 to 4 s each on 4 vCPUs, summing to 42 s.", "Its runs, timed or not, include those on the perfect crystal, and the semilocal search for the defect's structures."]}}